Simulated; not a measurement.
{"formula": "BaSnO3", "space_group": "Pm-3m", "property": "band gap", "method": {"name": "HSE06, without phonons or spin–orbit coupling, but for the values that name the coupling", "program": "dft", "known_error": "In our tests on 31 oxides and halides of Zn, Cd, Ga, In, Ge, Sn or Sb, HSE06's gap was nearly always narrower than the measured one, by 0.55 eV on average."}, "notes": ["The change that spin–orbit coupling makes to the gap is from HSE06 made self-consistent with it."], "values": {"band_gap_eV": 2.51, "gap_type": "indirect", "valence_top_at": "R", "conduction_bottom_at": "Γ", "least_direct_gap_eV": 2.95, "least_direct_gap_at": "Γ", "band_gap_with_spin_orbit_eV": 2.51, "least_direct_gap_with_spin_orbit_eV": 2.9}, "measured": ["The measured band gap is 3.17 eV, an indirect gap, at 5 K, by optical absorption, on a single crystal, taken here to be of the form with space group Pm-3m (Galazka et al., Journal of Physics: Condensed Matter, 2017).", "The measured least direct gap is 3.57 eV, an onset not corrected for exciton binding, at 300 K, by electron energy-loss spectroscopy, on a single crystal (Aggoune et al., arXiv:2105.07817, 2021).", "A measured gap includes the effects of vibrations and of spin–orbit coupling, which usually narrow it, and an optical one is lower again by the exciton's binding. Where the gap is indirect, a value that isn't said to be direct or indirect may be the lowest direct gap.", "Measured: band gap 3.1 eV (perovskite).", "Measured: smallest direct gap 3.1 eV (cubic perovskite, single crystal, optical transmission).", "Measured: smallest direct gap 3.5 eV (single crystal, onset of direct absorption, approximate, ellipsometry).", "Measured: smallest direct gap 3.57 eV (cubic perovskite, single crystal, 300 K, STEM-EELS)."], "structure": {"cell": {"a": 4.131}, "sites": [["Ba", "1a", 0, 0, 0], ["Sn", "1b", 0.5, 0.5, 0.5], ["O", "3c", 0, 0.5, 0.5]], "relaxed_in": "r²SCAN", "starting_structure": "a calculated one from the Open Quantum Materials Database"}, "ground_state": {"method": "r²SCAN", "program": "dft", "energy_above_hull_meV_per_atom": 0, "band_gap_eV": 1.56, "band_gap_with_spin_orbit_eV": 1.57, "magnetic_order": "none"}, "notes_on_the_results": {"notes": ["The remaining notes are on the crystal's structure and ground state.", "The crystal's relaxation began in space group I4/mcm with 10 atoms in the primitive cell, and ended within 0.03 Å of the higher symmetry of space group Pm-3m."]}, "run_times": {"this_property": ["HSE06 single point, 2 runs (5 atoms): 5 s (128 k-points) and 6 s (54 k-points) on 16 vCPUs (AMD EPYC).", "HSE06+SOC single point (5 atoms, 54 k-points): 11 s on 16 vCPUs (AMD EPYC).", "Together these used 5.9 vCPU-minutes."]}}